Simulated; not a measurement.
{"formula": "LaRhPtIn", "space_group": "P-6m2", "property": "plasma frequency and Fermi velocity", "method": {"name": "r²SCAN", "program": "The DFT code and BoltzTraP2 26.3.1", "known_error": "In our tests on 28 metals, its plasma frequencies missed the measured ones by 13% in the median and were mostly too high, most of all in the magnets Fe and FeSn, at 1.7 and 2.6 times the measured."}, "notes": ["BoltzTraP2 interpolated the bands from 264 irreducible k-points. The sums over the Fermi surface are at 300 K, without spin–orbit coupling. The plasma frequency is Drude's, unscreened. All electrons are taken to have one mean free path λ, which isn't calculated. Correlations that make electrons heavier are left out."], "structure": {"cell": {"a": 4.578, "c": 9.486}, "sites": [["La", "1a", 0, 0, 0], ["La", "1d", "1/3", "2/3", 0.5], ["Rh", "2g", 0, 0, 0.3292], ["Pt", "2h", "1/3", "2/3", 0.1726], ["In", "2i", "2/3", "1/3", 0.2559]], "relaxed_in": "r²SCAN", "starting_structure": "a calculated one from the Open Quantum Materials Database"}, "values": {"plasma_frequency_eV": 3.91, "rms_fermi_velocity_1e5_m_per_s": 5.01, "resistivity_times_mean_free_path_1e-16_ohm_m2": 16.7, "lowest_plasma_frequency_eV": 3.23, "highest_plasma_frequency_eV": 4.21, "resistivity_times_mean_free_path_along_best_axis_1e-16_ohm_m2": 14.8, "resistivity_times_mean_free_path_along_worst_axis_1e-16_ohm_m2": 22.4}, "ground_state": {"method": "r²SCAN", "program": "dft", "energy_above_hull_meV_per_atom": 63, "magnetic_order": "none"}, "notes_on_the_results": {"notes": ["The plasma frequency is 4.21 eV in the ab plane and 3.23 along c, with a root mean square of 3.91. On their own k-mesh, these sums have 0.50 states per eV and atom at the Fermi level.", "The resistivity times λ is 14.8 × 10⁻¹⁶ Ω m² in the ab plane and 22.4 along c, with a harmonic mean of 16.7."]}, "run_times": {"this_property": ["r²SCAN single point with band energies, 2 runs (8 atoms, 405 k-points): 20 s (bands at 42 k-points) and 31 s (bands at 96 k-points) on 4 vCPUs (AMD EPYC).", "r²SCAN single point with band energies, 3 runs (8 atoms, 405 k-points): from 17 s (bands at 264 k-points) to 25 s (bands at 320 k-points) on 16 vCPUs (AMD EPYC), summing to 62 s.", "BoltzTraP2, band interpolation and Boltzmann transport, 3 runs (8 atoms, 4 bands): from 3 s (42 irreducible k-points) to 6 s (264 irreducible k-points) on 4 vCPUs (AMD EPYC), summing to 13 s.", "Together these used 21 vCPU-minutes."]}}